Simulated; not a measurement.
{"formula": "AgNi2CoF8", "space_group": "Cmmm", "property": "refractive index and optical absorption", "method": {"name": "r²SCAN+U by independent particles, moved to HSE06's gap, without excitons, local fields, phonons or spin–orbit coupling", "program": "dft"}, "notes": ["Those differ slightly, which adds to the error of any difference between the runs, and can by itself fail a check.", "HSE06 can hold up moments and open a false gap in a compound that is really a metal, as many with one d electron or a mixed valence are.", "Coordinates of k are in the reciprocal axes of the conventional cell.", "The remaining notes are on the crystal's structure and ground state.", "r²SCAN+U can choose the wrong magnetic order, or give one to a crystal that really has none."], "caution": "Some of these results are doubtful; see the notes after them.", "values": {"refractive_index_at_589_nm": null, "onset_of_direct_absorption_at_1_per_μm_eV": null}, "structure": {"cell": {"a": 6.67, "b": 6.694, "c": 6.491}, "sites": [["Ag", "2a", 0, 0, 0], ["Ni", "4l", 0, 0.5, 0.2586], ["Co", "2d", 0, 0, 0.5], ["F", "4g", 0.3169, 0, 0], ["F", "4h", 0.3048, 0, 0.5], ["F", "8n", 0, 0.2067, 0.2769]], "relaxed_in": "r²SCAN+U (U = 2.4 eV on Ni and 2.3 eV on Co)", "starting_structure": "a calculated one from the Alexandria database"}, "ground_state": {"method": "r²SCAN+U", "program": "dft", "energy_above_hull_meV_per_atom": 36, "magnetic_order": "ferrimagnetic"}, "notes_on_the_results": {"notes": ["The unshifted direct gap is under 0.15 eV. The dipoles grow as one over that gap, and a shift doesn't shrink them, so the absorption near the edge can be far too high. So none of the figures in these notes is given as a value.", "Optical spectrum by independent particles, in the DFT code with r²SCAN+U, without excitons, local fields, phonons or spin–orbit coupling. Every transition is moved up by 0.47 eV, which makes the least direct gap 0.54 eV, as in HSE06. That is also its band gap.", "The transition across r²SCAN+U's least direct gap, at the zone-boundary point k = (0, 1, 0.5), is weak: its Kane energy 2|p|²/m is 0.09 eV, as a mean over polarisations (0.00 along a, 0.00 along b and 0.26 along c). No transition at that point up to 3.0 eV higher has a mean Kane energy of 1 eV.", "Averaged over polarisations, absorption reaches 1 per μm (10⁴ cm⁻¹) at 0.54 eV, which is at the band gap of 0.54 eV, and 10 per μm at 0.85 eV. At 589 nm (2.10 eV) it is 0.23 per μm.", "Some polarisation reaches 1 per μm at 0.54 eV, and at 0.80 eV all of them do, a spread of 0.26 eV. By axis, it is first reached at 0.61 eV along a, 0.80 eV along b and 0.54 eV along c.", "Up to 8 eV, the mean ε₂ has 5 peaks, of which the lowest in energy and the most prominent are 5.6 at 0.7 eV, 1.0 at 2.6 eV, 1.1 at 3.2 eV and 1.1 at 6.9 eV.", "With the ions held, the mean permittivity is 5.80 in the static limit, for a long-wave index of 2.41 and a birefringence of 1.521. At 589 nm the mean refractive index is 1.64 (1.87 along a, 1.78 along b and 1.18 along c), with a birefringence of 0.690. That photon's energy lies above the direct gap, so the index there is the real part of a complex one, and can change fast with the wavelength. The mean index rises by 0.3779 from 656 to 486 nm, for an Abbe number of 1.7, which doesn't count, since the crystal absorbs at or near those wavelengths.", "Sunlight (AM1.5G) offers 65.5 mA/cm² above the band gap of 0.54 eV, of which a film 500 nm thick on a mirror, with no reflection at its front, absorbs 45.5. With only the radiative loss of a perfect absorber with that gap, the film's efficiency would be 11.1%.", "The shift exceeds the gap that it corrects, so the strength of the absorption near the edge is uncertain. In a magnet one shift for all transitions is crude, and those within an ion's own shell, which colour many such crystals, are missing.", "The remaining notes are on the crystal's structure and ground state.", "The crystal has moments on Ag, which has no U, and in our tests on such compounds so narrow a gap in r²SCAN+U was typically a seventh of HSE06's."], "on_the_method": {"known_error": "Our tests don't cover a spectrum that fails its checks."}}, "run_times": {"this_property": ["HSE06 single point with band energies, 2 runs (12 atoms, 54 k-points, bands at 4 k-points, spin-polarised): 39 to 41 s each on 16 vCPUs (AMD EPYC).", "PBEsol+U single point, 2 runs (12 atoms, 3×3×3 k-mesh, spin-polarised): 5 to 7 s each on 4 vCPUs (AMD EPYC).", "PBEsol+U search for the lowest filling of the orbitals (12 atoms, 3×3×3 k-mesh, spin-polarised, light settings): 18 s on 4 vCPUs (AMD EPYC).", "HSE06 single point with band energies (12 atoms, 54 k-points, bands at 4 k-points, spin-polarised): 2.4 min on 16 vCPUs (AMD EPYC).", "r²SCAN+U single point with independent-particle optics, 2 runs (12 atoms, 640 k-points, spin-polarised): 45 s (1 k-point for the optics, 30 empty bands) and 7.8 min (49 empty bands) on 16 vCPUs (AMD EPYC).", "Together these used 3.3 vCPU-hours."]}}